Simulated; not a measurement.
{"formula": "BaPd4SbAs2", "space_group": "P4/mmm", "property": "relaxed structure and formation energy", "method": {"name": "r²SCAN", "program": "dft", "known_error": "On compounds other than oxides and halides in our tests, it missed measured formation enthalpies by 0.06 eV per atom and volumes by 1.6% on average. Its competing phases and elements may have used any of our builds. Put on one zero, their energies agreed within 0.13 meV per atom in nine of ten, but about one magnetic run in fifty ended in another state."}, "notes": ["DFT took every step of the relaxation. No distortion of lower symmetry was looked for, except any that an order of spins or orbitals brings, so the crystal may be unstable against one.", "The values with spin–orbit coupling rest on a further run, with no atom moved. All the others leave it out.", "The hull is built from a list of measured and predicted phases of these elements, in the same method. Most of those were relaxed by a learned potential and then loosely by DFT, which in a few left the potential's cell as it was.", "In our tests the cohesive energies of 22 transition metals missed by 0.4 eV per atom on average, and a compound carries its elements' errors in proportion.", "The states at the Fermi level are averaged over about 0.1 eV.", "Our list of phases has no other structure of this formula, so none was compared."], "caution": "Some of these results are doubtful; see the notes after them.", "structure": {"cell": {"a": 4.471, "c": 8.217}, "sites": [["Ba", "1a", 0, 0, 0], ["Pd", "4i", 0, 0.5, 0.3184], ["Sb", "1b", 0, 0, 0.5], ["As", "2h", 0.5, 0.5, 0.1648]], "relaxed_in": "r²SCAN", "before_relaxation": {"source": "a calculated one from the Alexandria database", "space_group": "P4/mmm", "cell": {"a": 4.496, "c": 8.333}, "sites": [["Ba", "1a", 0, 0, 0], ["Pd", "4i", 0, 0.5, 0.3185], ["Sb", "1b", 0, 0, 0.5], ["As", "2h", 0.5, 0.5, 0.166]]}}, "values": {"formation_energy_eV_per_atom": -0.649, "energy_above_hull_meV_per_atom": 56, "cohesive_energy_eV_per_atom": 3.99, "band_gap_eV": 0.0, "states_at_fermi_level_per_eV_per_atom": 0.47, "unenhanced_sommerfeld_coefficient_mJ_per_K2_per_mol_of_atoms": 1.1, "density_g_per_cm3": 8.44, "volume_Å3_per_atom": 20.54, "magnetic_order": "none", "formation_energy_with_spin_orbit_eV_per_atom": -0.644, "band_gap_with_spin_orbit_eV": 0.0, "states_at_fermi_level_with_spin_orbit_per_eV_per_atom": 0.47, "dimensions_of_bonding": 3, "is_polar": false, "nearest_neighbours_Å": {"Pd–As": 2.57, "Pd–Sb": 2.69, "Ba–As": 3.44}, "neighbours": {"Ba": "8 As at 3.44 Å and 8 Pd at 3.44 Å", "Pd": "2 As at 2.57 Å, 2 Sb at 2.69 Å and 5 Pd (1 at 2.98 and 4 at 3.16 Å)", "Sb": "8 Pd at 2.69 Å [cube]", "As": "4 Pd at 2.57 Å, 1 As at 2.71 Å and 4 Ba at 3.44 Å"}, "lowest_mixture_of_other_formulas": [{"formula": "BaPd5Sb3", "space_group": "Cmcm", "share_of_atoms": 0.375, "formation_energy_eV_per_atom": -0.693, "structure_is_from": "Alexandria"}, {"formula": "BaPd5As3", "space_group": "Cmcm", "share_of_atoms": 0.3, "formation_energy_eV_per_atom": -0.675, "structure_is_from": "Alexandria"}, {"formula": "BaPd2As2", "space_group": "I4/mmm", "share_of_atoms": 0.188, "formation_energy_eV_per_atom": -0.852, "structure_is_from": "the Materials Project"}, {"formula": "BaPd4As6", "space_group": "C2/c", "share_of_atoms": 0.138, "formation_energy_eV_per_atom": -0.605, "structure_is_by_analogy": true}], "energy_above_that_mixture_meV_per_atom": 56}, "notes_on_the_results": {"notes": ["Through its 8 As, Ba shares faces with 4 Ba, and edges with 4 Ba. That count leaves out Pd and Sb.", "Started from a learned potential's guess instead, DFT relaxes the crystal into another form, which isn't clearly lower.", "The formation energy is relative to bcc Ba, fcc Pd (ferromagnetic in r²SCAN, unlike the real metal; the moments lower that metal by about 10 meV per Pd atom), rhombohedral Sb and black As (not its usual form).", "No lower state came from starting with parallel spins."]}, "run_times": {"relaxation_and_ground_state": ["The learned potential PET-MAD, first guess at the structure, which DFT may not use (8 atoms): 11 s on 4 vCPUs (AMD EPYC).", "r²SCAN single point, 16 runs: from 8 s (8 atoms, 192 k-points, light settings) to 22 s (16 atoms, 98 k-points, spin-polarised, light settings) on 4 vCPUs (AMD EPYC), summing to 3.6 min.", "r²SCAN single point (16 atoms, 96 k-points, spin-polarised, light settings): 13 s on 16 vCPUs (AMD EPYC).", "r²SCAN relaxation, 3 runs (8 atoms): from 12 s (216 k-points, 5 steps) to 16 s (216 k-points, 6 steps) on 4 vCPUs (AMD EPYC), summing to 43 s.", "r²SCAN relaxation, 2 runs (8 atoms, 512 k-points): 11 s (5 steps) and 12 s (6 steps) on 16 vCPUs (AMD EPYC).", "r²SCAN single point with band energies (8 atoms, 294 k-points, bands at 144 k-points): 15 s on 4 vCPUs (AMD EPYC).", "r²SCAN single point with density of states (8 atoms, 128 k-points, 1,024-point k-mesh for the density of states): 16 s on 4 vCPUs (AMD EPYC).", "r²SCAN+SOC single point with density of states (8 atoms, 128 k-points, 1,024-point k-mesh for the density of states): 22 s on 16 vCPUs (AMD EPYC).", "Together these used 36 vCPU-minutes."]}}